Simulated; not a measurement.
{"formula": "InGaP2S8", "space_group": "P222", "property": "electronic permittivity and Born charges", "method": {"name": "HSE06 perturbation theory, with the ions held, on the structure from r²SCAN+rVV10", "program": "dft", "known_error": "In our tests of HSE06 on 19 crystals without moments, the electronic permittivity was typically 2% from the measured one, and at worst 35% too low."}, "notes": ["The indices and the reflectance, at normal incidence, hold well below the gap and above the vibrations, and the polarisability is by Clausius and Mossotti's relation. A single permittivity is a mean over directions, and the single index and the reflectance follow from the mean electronic permittivity. The principal indices are listed lowest first, and the birefringence is their spread.", "Tensors have x along a and y in the plane of a and b, and a Born tensor is that of the atom at its site's listed position, with a row for each direction of the field. An element's sites are numbered in the structure's order.", "The structure's stability wasn't tested in HSE06.", "The remaining notes are on the crystal's structure and ground state.", "The gap in r²SCAN+rVV10 is typically 20 to 30% too narrow, by our tests."], "caution": "The crystal's structure or ground state is in some doubt; see the notes after the results.", "values": {"electronic_permittivity": 3.9, "refractive_index": 1.97, "principal_refractive_indices": [1.886, 2.008, 2.024], "birefringence": 0.138, "reflectance_below_the_gap": 0.107, "electronic_polarisability_Å3_per_formula_unit": 37.9, "electronic_permittivity_tensor": [[4.1, 0, 0], [0, 4.03, 0], [0, 0, 3.56]], "born_charges_e": [{"site": "In", "mean": 2.46, "tensor": [[1.35, 0, 0], [0, 4.48, 0], [0, 0, 1.54]]}, {"site": "Ga", "mean": 2.19, "tensor": [[3.96, 0, 0], [0, 0.97, 0], [0, 0, 1.65]]}, {"site": "P1", "mean": 2.31, "tensor": [[1.41, 0, 0], [0, 3.82, 0], [0, 0, 1.69]]}, {"site": "P2", "mean": 2.41, "tensor": [[4.51, 0, 0], [0, 1.2, 0], [0, 0, 1.5]]}, {"site": "S1", "mean": -1.17, "tensor": [[-0.72, 0.13, -0.25], [0.33, -1.99, 0.32], [-0.32, 0.09, -0.81]]}, {"site": "S2", "mean": -1.17, "tensor": [[-2.09, -0.17, 0.16], [-0.1, -0.63, 0.27], [0.03, 0.41, -0.79]]}]}, "structure": {"cell": {"a": 5.743, "b": 6.104, "c": 9.228}, "sites": [["In", "1a", 0, 0, 0], ["Ga", "1g", 0, 0.5, 0.5], ["P", "1c", 0, 0.5, 0], ["P", "1h", 0.5, 0.5, 0.5], ["S", "4u", 0.2103, 0.2975, 0.1236], ["S", "4u", 0.278, 0.299, 0.6149]], "relaxed_in": "r²SCAN+rVV10", "starting_structure": "a calculated one, made by putting other elements into a structure from the Materials Project or the Crystallography Open Database and relaxing it with the learned potential PET-OMat"}, "ground_state": {"method": "r²SCAN+rVV10", "program": "dft", "energy_above_hull_meV_per_atom": 80, "magnetic_order": "none"}, "notes_on_the_results": {"notes": ["The remaining notes are on the crystal's structure and ground state.", "In a separate calculation of its elastic constants at 0 K, a strain lowered the structure's energy, so it came out mechanically unstable. These values are for it undistorted."]}, "run_times": {"this_property": ["HSE06 single point (12 atoms, 18 k-points): 14 s on 16 vCPUs (AMD EPYC).", "HSE06 DFPT permittivity and Born charges with their ground state (12 atoms, 18 k-points, further k-points of its own for the field's response): 49 s on 16 vCPUs (AMD EPYC).", "Together these used 17 vCPU-minutes."]}}